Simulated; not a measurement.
{"formula": "LaNi2B2C", "space_group": "I4/mmm", "property": "plasma frequency and Fermi velocity", "method": {"name": "r²SCAN", "program": "The DFT code and BoltzTraP2 26.3.1", "known_error": "In our tests on 28 metals, its plasma frequencies missed the measured ones by 13% in the median and were mostly too high, most of all in the magnets Fe and FeSn, at 1.7 and 2.6 times the measured."}, "notes": ["BoltzTraP2 interpolated the bands from 264 irreducible k-points. The sums over the Fermi surface are at 300 K, without spin–orbit coupling. The plasma frequency is Drude's, unscreened. All electrons are taken to have one mean free path λ, which isn't calculated. Correlations that make electrons heavier are left out."], "values": {"plasma_frequency_eV": 4.53, "rms_fermi_velocity_1e5_m_per_s": 5.07, "resistivity_times_mean_free_path_1e-16_ohm_m2": 12.4, "lowest_plasma_frequency_eV": 3.79, "highest_plasma_frequency_eV": 4.87, "resistivity_times_mean_free_path_along_best_axis_1e-16_ohm_m2": 10.4, "resistivity_times_mean_free_path_along_worst_axis_1e-16_ohm_m2": 20.5}, "structure": {"cell": {"a": 3.779, "c": 9.776}, "sites": [["La", "2a", 0, 0, 0], ["Ni", "4d", 0, 0.5, 0.25], ["B", "4e", 0, 0, 0.3475], ["C", "2b", 0, 0, 0.5]], "relaxed_in": "r²SCAN", "starting_structure": "a calculated one from the Materials Project"}, "ground_state": {"method": "r²SCAN", "program": "dft", "energy_above_hull_meV_per_atom": 3, "magnetic_order": "none"}, "notes_on_the_results": {"notes": ["The plasma frequency is 4.87 eV in the ab plane and 3.79 along c, with a root mean square of 4.53.", "The resistivity times λ is 10.4 × 10⁻¹⁶ Ω m² in the ab plane and 20.5 along c, with a harmonic mean of 12.4."]}, "run_times": {"this_property": ["r²SCAN single point with band energies, 3 runs (6 atoms, 800 k-points): from 14 s (bands at 108 k-points) to 17 s (bands at 264 k-points) on 4 vCPUs (AMD EPYC), summing to 46 s.", "BoltzTraP2, band interpolation and Boltzmann transport, 2 runs (6 atoms, 3 bands): 5 s (108 irreducible k-points) and 5 s (264 irreducible k-points) on 4 vCPUs (AMD EPYC).", "Together these used 3.7 vCPU-minutes."]}}